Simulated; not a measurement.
{"formula": "Hf2TiNi3PdAs4", "space_group": "Pm", "property": "Bader charges", "method": {"name": "r²SCAN, with Bader's analysis of the density", "program": "our DFT code", "known_error": "In our tests on over 100 crystals, our DFT code's and VASP's mean charges of an element differed by 0.01 e in the median, and by about 0.3 e at most, in perchlorates, where our DFT code's match a calculation with all the electrons."}, "notes": ["Sites are numbered by element in the order of the structure's list, and are given only where an element's atoms differ by 0.05 e or more.", "A Bader charge is not an oxidation state: in a salt it's usually smaller, and in an alloy it also counts how the atoms share the space.", "Our own script averages the atoms' charges, and gives any maximum of the density on a bond between two like atoms of a non-metal or metalloid to those atoms.", "Electrons between the atoms, as in an electride, count as an atom's unless the density has a maximum there.", "The values leave out spin–orbit coupling."], "structure": {"cell": {"a": 6.348, "b": 3.786, "c": 7.234, "beta": 90.7}, "sites": [["Hf", "1a", 0, 0, 0], ["Hf", "1b", 0.0702, 0.5, 0.6185], ["Ti", "1a", 0.5072, 0, 0.1349], ["Ni", "1a", 0.3862, 0, 0.7504], ["Ni", "1a", 0.9173, 0, 0.3655], ["Ni", "1b", 0.1642, 0.5, 0.252], ["Pd", "1b", 0.6832, 0.5, 0.8716], ["As", "1a", 0.3049, 0, 0.4287], ["As", "1a", 0.7674, 0, 0.6622], ["As", "1b", 0.2951, 0.5, 0.9432], ["As", "1b", 0.7762, 0.5, 0.2188]], "relaxed_in": "r²SCAN", "starting_structure": "a calculated one from the Open Quantum Materials Database"}, "values": {"mean_charges_e": {"Hf": 1.69, "Ti": 1.43, "Ni": -0.2, "Pd": -0.61, "As": -0.9}, "charges_of_unlike_sites_e": {"Ni1": -0.12, "Ni2": -0.23, "Ni3": -0.25, "As1": -0.78, "As2": -0.78, "As3": -1.19, "As4": -0.84}, "mean_basin_volumes_Å3": {"Hf": 13.3, "Ti": 10.5, "Ni": 12.7, "Pd": 17.6, "As": 20.2}}, "ground_state": {"method": "r²SCAN", "program": "our DFT code", "energy_above_hull_meV_per_atom": 16, "magnetic_order": "none"}, "run_times": {"this_property": ["Our DFT code, r²SCAN single point with Bader charges (11 atoms, 512 k-points): 42 s on 16 vCPUs (AMD EPYC)."]}}